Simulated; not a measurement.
{"formula": "NiPd6Cu2", "space_group": "Fmmm", "property": "magnetic moments under pressure", "method": {"name": "r²SCAN, from cells of slightly less and more volume with the shape and atoms relaxed, at 0 K", "program": "dft", "known_error": "In our tests of r²SCAN on three strongly magnetic metals, the net moment's fall with pressure was within 12% of the measured one in two of them, but three times too small in YFe₂, and in 29 crystals whose d ln m/d ln V was 1 or more, another meta-GGA found no magnetic order in half, and typically differed by a factor of two in the rest."}, "notes": ["The remaining notes are on the crystal's structure and ground state.", "r²SCAN can give a metal moments that are too large, or that the real one lacks, and can choose the wrong order."], "caution": "Some of these results are doubtful; see the notes after them.", "structure": {"cell": {"a": 3.898, "b": 10.944, "c": 11.647}, "sites": [["Ni", "4a", 0, 0, 0], ["Pd", "8h", 0, 0.3429, 0], ["Pd", "16m", 0, 0.1583, 0.1658], ["Cu", "8i", 0, 0, 0.3318]], "relaxed_in": "r²SCAN", "starting_structure": "a calculated one from the Alexandria database"}, "values": {"log_moment_slope_with_log_volume": 0.23, "hydrostatic_bulk_modulus_GPa": 177}, "ground_state": {"method": "r²SCAN", "program": "dft", "energy_above_hull_meV_per_atom": 2, "magnetic_order": "ferromagnetic", "kind_of_order_is_decided_in_this_method": false}, "notes_on_the_results": {"notes": ["With 2% less and more volume (steps of 0.02 in ln V), and the shape and atoms relaxed, in the same magnetic order, the pressure changes by +3.72 and −3.34 GPa, which is a bulk modulus of 177 GPa. Each 1% of volume changes a by 0.33%, b by 0.35% and c by 0.32%.", "The integral of the spin density's size, which is 0.27 μB per atom, changes by −0.46% when squeezed and by +0.46% when stretched, so d ln m/d ln V is 0.23. The net moment changes by −0.008 and +0.008 μB per formula unit.", "Its elastic constants didn't settle whether the structure is mechanically stable, and these results are for it with its symmetry kept.", "The remaining notes are on the crystal's structure and ground state.", "A distortion to a lower symmetry shifts atoms by up to 0.01 Å, which is averaged out in the structure that is given."]}, "run_times": {"this_property": ["r²SCAN relaxation in a fixed cell, 11 runs (18 atoms, 384 k-points, spin-polarised): from 3.0 min to 7.5 min (both of those: 3 steps) on 16 vCPUs, summing to 49 min."]}}